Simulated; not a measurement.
{"formula": "Sc3CNS", "space_group": "P-3m1", "property": "band gap", "method": {"name": "HSE06, without phonons or spin–orbit coupling", "program": "dft", "known_error": "In our tests HSE06 left no gap in two magnets that are measured to have one of about 1 eV or more."}, "notes": ["The calculation keeps the crystal's symmetry, so it could miss a gap that needs orbitals or charges to order, or atoms to pair."], "caution": "The crystal's structure or ground state is in some doubt; see the notes after the results.", "values": {"band_gap_eV": 0.0, "sizes_of_the_largest_moments_within_atomic_spheres_μB": {"C": 0.14}}, "structure": {"cell": {"a": 3.346, "c": 17.237}, "sites": [["Sc", "1a", 0, 0, 0], ["Sc", "1b", 0, 0, 0.5], ["Sc", "2d", "1/3", "2/3", 0.1437], ["Sc", "2d", "1/3", "2/3", 0.3513], ["C", "2d", "1/3", "2/3", 0.5825], ["N", "2d", "1/3", "2/3", 0.9244], ["S", "2c", 0, 0, 0.2417]], "relaxed_in": "r²SCAN", "starting_structure": "a calculated one from the Open Quantum Materials Database"}, "ground_state": {"method": "r²SCAN", "program": "dft", "energy_above_hull_meV_per_atom": 120, "band_gap_eV": 0.0, "magnetic_order": "ferromagnetic", "kind_of_order_is_decided_in_this_method": false}, "notes_on_the_results": {"notes": ["Neither spin has a gap at the Fermi level in HSE06.", "The remaining notes are on the crystal's structure and ground state.", "The magnetic order is undecided, since no order with opposed spins was tried. DFT often gives a metal weak moments that the real one lacks, so this one's may not be real."]}, "run_times": {"this_property": ["HSE06 single point with band energies (12 atoms, 144 k-points, bands at 7 k-points, spin-polarised): 75 s on 16 vCPUs (AMD EPYC)."]}}